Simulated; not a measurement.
{"property": "migration barrier of a dopant or an impurity", "host": "In2O3", "host_structure": "bixbyite", "guest": "Mn", "defect": "interstitial Mn", "charge": 2, "unpaired_electrons": 5, "choice_of_charge": "A rough first look in r²SCAN tried the charges +3, +2, +1 and 0, and set aside +1 and 0, for which it had no lowest form that held its carriers. This one was taken as the lowest of the rest over part of the gap. It needn't be the stable one at a given Fermi level.", "definition": "The highest point of the lowest path that was found on which the guest can travel without end in at least one direction, counted from the defect's lowest form (a form is a relaxed local minimum), at a fixed charge and spin. As for diffusion in equilibrium, the path needn't pass through that form, though a guest that starts there has to get out of it first. The guest may take a host atom's site while that atom stays beside it (within 3.3 Å for the lowest form, unless the path has a lower one, and about 4.7 Å on the way, or 0.3 Å more in the larger cell). It leaves out the energy to form the defect, and any trapping at others.", "method": "Plane-wave PAW DFT in our DFT code, on the host's r²SCAN lattice, with the supercell fixed and all atoms free. Forms were relaxed from many starts and joined by climbing-image elastic bands, in r²SCAN at 420 eV, in 80 sites with one mean-value k-point. The search then went on from its low forms and hops in 320 sites with one mean-value k-point. In all it took 110 relaxations and 32 bands in r²SCAN. r²SCAN's barrier is from single points on the deciding structures, at 520 eV with 2×2×2 k-points. HSE06's adds to each of those the change from r²SCAN to HSE06 in the 80-site cell, where both relaxed the forms and the bands. HSE06 had no search of its own. The number of unpaired electrons was held, and a path on which it changes could be lower. A charged cell has a uniform background, and no correction, which would nearly cancel in a barrier. There is no zero-point, thermal, spin–orbit or added dispersion term.", "known_errors": "Against measured barriers of interstitials, r²SCAN missed 13 in covalent semiconductors, mostly silicon, by 0.11 eV on average (at worst 0.75 too low); 5 of H, Li and He in TiO₂, SnO₂ and In₂O₃ by 0.42 eV on average (at worst 1.15 too low); and 10 loosely measured ones, most in nitrides, by 0.43 eV on average (at worst 1.15 too low). HSE06 did about as well. None was of a halogen or in HfO₂, ZrO₂ or Al₂O₃, and a measured barrier can include trapping or be along a harder direction. The search can miss a lower form or path. A second one, with other random starts and twice the effort, moved 3 of 97 barriers by over 0.1 eV. VASP, on the same structures, came within 0.02 eV of 18 r²SCAN barriers of closed-shell defects in hosts with a gap, on average, and 0.11 at worst.", "migration_barrier_eV": {"r2SCAN": 0.74, "HSE06": 0.78}, "r2SCAN_barrier_is_for_travel": "in all three dimensions", "directions": {"about": "These are r²SCAN's as relaxed, and those by extent count from form A. Directions and planes are in the conventional cell, and stand for their equivalents, which together may span more dimensions than one path does. All but the lowest had a lighter search, and so are upper bounds.", "r2SCAN_barriers_by_extent_of_travel_eV": {"in all three dimensions": 0.74}}, "path": {"about": "Structures and energies here are r²SCAN's as relaxed, before the final single points, and energies count from form A. A letter stands for all of a form's copies by symmetry, and a hop may be taken either way. Up to five of the lowest forms are listed, with those on the path. Other atoms than those named may lie well off their sites.", "forms": {"A": {"r2SCAN_energy_eV": 0.0, "is": "Mn between the sites. Nearest to the guest are 6 O at 2.12 to 2.29 Å."}, "B": {"r2SCAN_energy_eV": 0.34, "is": "Mn between the sites. Nearest to the guest are 6 O at 2.17 Å."}, "C": {"r2SCAN_energy_eV": 0.4, "is": "Mn between the sites, with a displaced In atom 2.9 Å from it. Nearest to the guest are 3 O at 1.98 Å."}, "D": {"r2SCAN_energy_eV": 0.56, "is": "Mn between the sites. Nearest to the guest are 4 O at 1.94 to 2.09 Å."}, "E": {"r2SCAN_energy_eV": 0.83, "is": "Mn 0.4 Å from a site of In, with a displaced In atom 2.7 Å from it. Nearest to the guest are 4 O at 1.99 to 2.21 Å."}}, "hops": [{"hop": 1, "between": ["A", "D"], "largest_moves": "Mn by 2.1 Å", "r2SCAN_energies_along_it_eV": [0.0, 0.2, 0.59, 0.74, 0.64, 0.56], "is_the_highest": true}], "a_sequence_of_hops_that_repeats": [1, 1], "at_the_highest_saddle": "Nearest to the guest are 3 O at 1.88 to 1.97 Å."}, "r2SCAN_as_relaxed_by_sites_in_the_supercell_eV": {"80": 0.68, "320": 0.74, "80, for the larger cell's form and saddle": 0.68}, "structures": {"about": "The cells are the host's r²SCAN ones. The atoms are those within 4.5 Å of the guest, in Å from it, as r²SCAN relaxed them. The saddle needn't lie beside the lowest form.", "space_group": "Ia-3 (206)", "conventional_cell_ang": [[10.157, 0.0, 0.0], [0.0, 10.157, 0.0], [0.0, 0.0, 10.157]], "supercell_ang": [[-10.157, 10.157, 10.157], [10.157, -10.157, 10.157], [10.157, 10.157, -10.157]], "lowest_form": ["Mn 0.00 0.00 0.00", "O -2.12 0.08 -0.13", "O 0.13 -2.12 -0.08", "O 0.08 0.13 2.12", "O 2.27 -0.25 -0.11", "O 0.11 2.27 0.25", "O -0.25 0.11 -2.27", "In -1.53 -1.53 1.53", "In -1.38 1.78 -1.45", "In 1.45 -1.38 -1.78", "In 1.78 1.45 1.38", "O -2.64 -2.73 0.26", "O -2.73 -0.26 2.65", "O -0.26 -2.64 2.73", "O 0.15 2.89 -2.51", "O 2.51 0.15 -2.89", "O 2.89 2.51 -0.15", "In -1.23 -3.44 -1.31", "In -3.44 1.31 1.23", "In 1.31 -1.23 3.44", "O 0.14 -2.68 -2.87", "O -2.68 2.87 -0.14", "O 2.88 0.14 2.68", "In -3.80 -1.25 -0.96", "In -1.25 0.96 3.80", "In 0.96 -3.80 1.25", "In 0.96 1.31 -3.83", "In 1.31 3.83 -0.96", "In 3.83 0.96 -1.31", "In -1.23 3.82 1.23", "In -1.23 -1.23 -3.82", "In 3.82 -1.23 1.23", "O -2.63 -2.19 -2.47", "O -2.19 2.47 2.63", "O 2.47 -2.63 2.19"], "highest_saddle": ["Mn 0.00 0.00 0.00", "O 1.10 0.36 -1.47", "O -1.43 0.57 1.16", "O 0.94 -1.63 0.59", "In -0.66 2.47 -0.56", "O -1.77 1.03 -1.65", "O -1.34 -1.68 -1.65", "In -0.54 -1.02 2.46", "In -2.74 -0.62 -0.30", "In 2.73 -0.66 -0.41", "O -1.83 -2.15 1.07", "In -0.43 -0.26 -3.00", "O 0.91 2.88 0.90", "In -0.44 -3.18 -0.31", "O 0.53 0.58 3.31", "O 3.23 0.97 0.96", "In 2.10 1.93 2.49", "O 0.62 3.33 -1.91", "In 2.19 1.92 -2.60", "O -1.89 3.49 0.71", "In -3.03 1.99 1.90", "O 0.98 -2.20 3.40", "In 2.14 -3.14 1.87", "O 3.79 0.61 -1.81", "O -4.17 0.56 0.65", "O 3.73 -1.83 1.09", "O 1.00 0.99 -4.11", "O 3.31 -2.22 -1.72", "O 0.55 -1.80 -4.02"]}, "warnings_in_any_run_including_those_set_aside": {"cutoff_below_recommended": "The cutoff of 420 eV is below the recommended 500 eV.", "changed_orbitals": "An atom's p, d or f electrons moved to other orbitals or atoms between two SCF runs.", "changed_spin": "The magnetic moment of an atom or the cell changed by 0.3 Bohr magnetons between two SCF runs.", "neb_end_point": "The first end point is at least 0.420 eV higher than another geometry on the same side of the energy maximum, so the barrier from this end point is underestimated."}, "run_times": ["a first look at one charge, with several r²SCAN relaxations side by side, in our DFT code (81 atoms): 525 s on 16 vCPUs (AMD EPYC).", "a stretch of the search, which is many r²SCAN relaxations and elastic bands, in our DFT code (81 atoms): 5,581 s on 16 vCPUs (AMD EPYC).", "r²SCAN single point, in our DFT code, 2 runs (81 atoms): 25 to 29 s each on 16 vCPUs (AMD EPYC).", "a stretch of the search, which is many r²SCAN relaxations and elastic bands, in our DFT code (321 atoms): 3,733 s on 32 vCPUs (Intel Xeon).", "r²SCAN single point, at the higher cutoff and on the finer mesh, in our DFT code, 2 runs (321 atoms): 652 to 684 s each on 32 vCPUs (AMD EPYC).", "relaxations in r²SCAN and then in HSE06, in our DFT code (81 atoms): 162 s on 16 vCPUs (AMD EPYC).", "elastic bands in r²SCAN and then in HSE06, with their ends' relaxations, in our DFT code (81 atoms): 616 s on 16 vCPUs (AMD EPYC).", "HSE06 single point, in our DFT code (81 atoms): 124 s on 16 vCPUs (AMD EPYC)."]}